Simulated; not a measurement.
{"series": "Capture at the levels of Li_Hf in monoclinic HfO₂", "what_changes": "the charge", "about": "These values are gathered from the members' own records, and the series may have further members that aren't given here. A pair of members is compared in the methods that have both. The methods disagree on it if two put it in opposite orders, each by more than any stated margin, and it's otherwise too close to tell if one is within that margin. Signs are counted likewise. A percentage is null where the mean size is within the margin. Agreement between methods doesn't show that they're right.", "quantities": [{"quantity": "the level above the valence band, in eV", "methods_and_checks": ["DFT, in supercells of 120 to 224 sites, with the screened hybrid HSE06, r²SCAN with 1/ε∞ of exact exchange (DD-r²SCAN), the middle-range hybrid HISS and plain r²SCAN. Each has its own band edges and its own curves, along the line between the two charges' minima. A small v is a vacancy. HSE06's levels passed their lab check, missing 55 measured ones, mostly in Si, Ge and GaN, by 0.13 eV on average (10% of the gap), while HISS's and r²SCAN's failed it. HSE06's differences within a host missed by 0.14 eV, nearly their own mean size, its only three in oxides were about 0.4 eV too shallow, and no gate oxide or silicon nitride was checked."], "members": [{"member": "(+2/+1)", "note": "Its own record has further notes. It's outside the gap in r²SCAN. The search for starts, in HSE06 or r²SCAN, met a state well under its own lowest Li_Hf(+2), at this charge or another, in which the host had rearranged further or another defect had formed. That state wasn't taken as a start. The search for starts, in HSE06 or r²SCAN, met a state well under its own lowest Li_Hf(+1), at this charge or another, in which the host had rearranged further or another defect had formed. That state wasn't taken as a start.", "HSE06": 0.25, "DD-r²SCAN": 0.72, "HISS": 0.75, "r²SCAN": -0.18}, {"member": "(+1/0)", "note": "Its own record has further notes. It's outside the gap in r²SCAN. The search for starts, in HSE06 or r²SCAN, met a state well under its own lowest Li_Hf(+1), at this charge or another, in which the host had rearranged further or another defect had formed. That state wasn't taken as a start.", "HSE06": 0.61, "DD-r²SCAN": 1.1, "HISS": 1.17, "r²SCAN": -0.06}, {"member": "(0/-1)", "HSE06": 1.5, "DD-r²SCAN": 1.9, "HISS": 1.98, "r²SCAN": 0.75}, {"member": "(-1/-2)", "note": "-2 is never the stable charge. Its own record has further notes.", "HSE06": 2.08, "DD-r²SCAN": 2.26, "HISS": 2.59, "r²SCAN": 1.04}, {"member": "(-2/-3)", "note": "-2 is never the stable charge.", "HSE06": 1.4, "DD-r²SCAN": 1.92, "HISS": 2.02, "r²SCAN": 0.68}], "agreement": {"margin": 0.03, "all methods": {"on_each_pair's_order": {"agree": 9}}, "DD-r²SCAN against HSE06": {"on_each_member's_sign": {"agree": 5, "disagree": 0}, "on_each_pair's_order": {"agree": 9, "disagree": 0}, "mean_difference": 0.412, "mean_absolute_difference_as_percent_of_the_mean_size": 35.3, "mean_absolute_difference_in_changes_between_members_as_percent_of_their_mean_size": 16.9}, "HISS against HSE06": {"on_each_member's_sign": {"agree": 5, "disagree": 0}, "on_each_pair's_order": {"agree": 9}, "mean_difference": 0.534, "mean_absolute_difference_as_percent_of_the_mean_size": 45.7, "mean_absolute_difference_in_changes_between_members_as_percent_of_their_mean_size": 7.5}, "r²SCAN against HSE06": {"on_each_pair's_order": {"agree": 10, "disagree": 0}, "mean_difference": -0.722, "mean_absolute_difference_as_percent_of_the_mean_size": 61.8, "mean_absolute_difference_in_changes_between_members_as_percent_of_their_mean_size": 28.6}}}, {"quantity": "the mean of the two charges' relaxation energies, in eV", "methods_and_checks": ["DFT, in supercells of 120 to 224 sites, with the screened hybrid HSE06, r²SCAN with 1/ε∞ of exact exchange (DD-r²SCAN), the middle-range hybrid HISS and plain r²SCAN. Each has its own band edges and its own curves, along the line between the two charges' minima. A small v is a vacancy. These missed their lab check: 20 in HSE06, mostly in GaN, were too large by 0.17 eV on average (53% of their mean), as an offset and not a factor, though changes within a host were good to 28%."], "members": [{"member": "(+2/+1)", "note": "Its own record has further notes. HSE06's, DD-r²SCAN's, HISS's and r²SCAN's rest on an extended curve.", "HSE06": 1.14, "DD-r²SCAN": 1.22, "HISS": 1.4, "r²SCAN": 0.36}, {"member": "(+1/0)", "note": "Its own record has further notes. HSE06's, DD-r²SCAN's, HISS's and r²SCAN's rest on an extended curve.", "DD-r²SCAN": 1.47, "HISS": 1.63, "r²SCAN": 0.91}, {"member": "(0/-1)", "note": "HSE06's and r²SCAN's rest on an extended curve.", "HSE06": 1.53, "DD-r²SCAN": 1.57, "HISS": 1.71, "r²SCAN": 1.23}, {"member": "(-1/-2)", "note": "-2 is never the stable charge. Its own record has further notes. HSE06's, DD-r²SCAN's and HISS's rest on an extended curve. In r²SCAN the relaxation energy of Li_Hf(-1) is from a calculated point that the curves leave out, where the carrier has partly spread.", "HSE06": 3.44, "DD-r²SCAN": 3.64, "HISS": 4.22}, {"member": "(-2/-3)", "note": "-2 is never the stable charge. HSE06's, DD-r²SCAN's and r²SCAN's rest on an extended curve.", "HSE06": 1.36, "DD-r²SCAN": 1.49, "HISS": 1.6, "r²SCAN": 0.98}]}, {"quantity": "the classical barrier to capturing an electron, in eV, where the level is in the gap and the curves give one under 2.5", "methods_and_checks": ["DFT, in supercells of 120 to 224 sites, with the screened hybrid HSE06, r²SCAN with 1/ε∞ of exact exchange (DD-r²SCAN), the middle-range hybrid HISS and plain r²SCAN. Each has its own band edges and its own curves, along the line between the two charges' minima. A small v is a vacancy. These missed their lab check: half of 16 in HSE06 were 0.12 to 2.3 eV where the measured activation energy is under 0.09, so a high one doesn't show that the real capture is slow."], "members": [{"member": "(+2/+1)", "note": "Its own record has further notes. HSE06's is over 2.5."}, {"member": "(+1/0)", "note": "Its own record has further notes. HSE06's is 2.1 to over 2.5, by where the extension begins. HISS's rests on an extended curve. In HSE06 the range of the electron's barrier includes an extension from a point at which two orbitals seem to mix, which tends to be too high."}, {"member": "(0/-1)"}, {"member": "(-1/-2)", "note": "-2 is never the stable charge. Its own record has further notes. HSE06's, DD-r²SCAN's, HISS's and r²SCAN's rest on an extended curve.", "HSE06": 0.03, "DD-r²SCAN": 0.0, "HISS": 0.05, "r²SCAN": 0.01}, {"member": "(-2/-3)", "note": "-2 is never the stable charge."}]}, {"quantity": "the classical barrier to capturing a hole, in eV, where the level is in the gap and the curves give one under 2.5", "methods_and_checks": ["DFT, in supercells of 120 to 224 sites, with the screened hybrid HSE06, r²SCAN with 1/ε∞ of exact exchange (DD-r²SCAN), the middle-range hybrid HISS and plain r²SCAN. Each has its own band edges and its own curves, along the line between the two charges' minima. A small v is a vacancy. These missed their lab check: half of 16 in HSE06 were 0.12 to 2.3 eV where the measured activation energy is under 0.09, so a high one doesn't show that the real capture is slow."], "members": [{"member": "(+2/+1)", "note": "Its own record has further notes. HSE06's, DD-r²SCAN's and HISS's rest on an extended curve.", "DD-r²SCAN": 0.04, "HISS": 0.07}, {"member": "(+1/0)", "note": "Its own record has further notes. HSE06's, DD-r²SCAN's and HISS's rest on an extended curve.", "DD-r²SCAN": 0.02, "HISS": 0.03}, {"member": "(0/-1)", "note": "HSE06's, DD-r²SCAN's, HISS's and r²SCAN's rest on an extended curve.", "HSE06": 0.0, "DD-r²SCAN": 0.05, "HISS": 0.02, "r²SCAN": 0.03}, {"member": "(-1/-2)", "note": "-2 is never the stable charge. Its own record has further notes. HSE06's and r²SCAN's rest on an extended curve."}, {"member": "(-2/-3)", "note": "-2 is never the stable charge. HSE06's, DD-r²SCAN's, HISS's and r²SCAN's rest on an extended curve.", "HSE06": 0.01, "DD-r²SCAN": 0.05, "HISS": 0.05, "r²SCAN": 0.0}]}]}